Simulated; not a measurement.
{"material": "amorphous SiO₂/largely crystalline HfO₂ with an oxide layer of 50% Pr and 50% W", "family": "dipole layers between amorphous silica and largely crystalline hafnia", "design": {"dopant": "Pr", "codopant": "W", "share": 50}, "added_cations_1e14_per_cm2": {"Pr": 3.63, "W": 3.63}, "method": "Learned potentials made this structure. NEP89 quenched the two films, and PET-MAD relaxed them, and then, with every mass set to 25 u, melted the middle of the stack at 5000 K, held it at 3200 K for 4.5 ps, cooled it to 1400 K in 9 ps and then to 100 K, and relaxed it. r²SCAN in our DFT code at 500 eV (PAW, Γ point, dipole correction) then relaxed it for up to 12 steps, towards 0.12 eV/Å. Atoms tagged 0 stayed where the potentials put them, and those tagged 2 moved as one body. The undoped stacks' and crystalline oxides' values were calculated beforehand in our DFT code, with the same PAW files. A threshold shift is the vacuum step of a blank, which is the same stack with a layer of HfO₂, less this stack's. The learned potential is poor for open 4f shells, so it melted La in place of Pr, and only the DFT relaxation tells the two apart. There Pr is trivalent, with its 4f electrons held in the core, so their levels are left out of the gap.", "check_against_measurements": "This method missed its check: for six elements, differences between mean shifts were 0.32 V off, where 0.25 was allowed and predicting no change gives 0.44. That supports a large change's direction, and not its size. The other quantities are unchecked. No measured shift was compared for Pr. No measured shift was compared for W.", "limits": "There is no silicon channel, gate metal or fixed charge, and the layer was put at the interface by hand. The potentials have no explicit long-range electrostatics. PET-MAD's energies favour large dipoles more than r²SCAN's do, so it probably exaggerates differences between layers. The slab's free faces can set its gap. The melt's height is fixed by an assumed volume for each oxide, which the added thickness mostly repeats.", "note": "This is one small glass. Its step scatters from glass to glass by 0.6 to 1.2 V, depending on the layer, so only the mean of many is a prediction. A state's shares are as our DFT code divides it among the atoms, and another division would give other shares.", "caution": "Some of these results are doubtful; see the notes after them.", "zero_of_the_shifts": "The blank only adds HfO₂ to HfO₂, which should shift nothing, yet its vacuum step lies 0.26 ± 0.05 V from that of the stack with no layer, for an unknown cause. So the zero of these shifts is unsure by about that much, and those from the blank were mostly more negative than the measured ones.", "threshold_shift_of_all_cells_V": {"mean": -0.408, "standard_error": 0.081, "cells": 127, "mean_from_the_stack_with_no_layer": -0.145}, "r2SCAN": {"vacuum_step_hafnia_less_silica_eV": -0.545, "slab_gap_eV": 3.216, "highest_filled_state_shares": {"Si": 0.0, "O": 0.95, "Hf": 0.05, "W": 0.0, "Pr": 0.0}, "lowest_empty_state_shares": {"Si": 0.01, "O": 0.41, "Hf": 0.05, "W": 0.53, "Pr": 0.01}, "threshold_shift_V": -1.321, "largest_force_left_eV_per_angstrom": 0.463, "dopants": {"Pr": {"effective_coordination_number": 5.23, "oxygen_bond_angstrom": 2.404, "share_of_its_oxygens_on_Si": 0.32, "share_of_its_oxygens_on_Hf": 0.59}, "W": {"effective_coordination_number": 4.44, "oxygen_bond_angstrom": 1.835, "share_of_its_oxygens_on_Si": 0.16, "share_of_its_oxygens_on_Hf": 0.58}}, "Si_O_Si_bridges": 44, "oxygens_on_one_Si": 9, "O_O_bonds": 0}, "structure_from_the_learned_potentials": {"cell_angstrom": [10.5, 10.5, 30.0], "elements": "Si O O O O Si O Si O O O O O O O O Si O O O O Si Si O Si Si Si Si O O O O O O O O O Si O O O Si Si O O O Si O Si Si Si Si O O Si O O O O O O O Si Si O O Si Si O Si O O O O O O O Hf O O O O O O Hf Hf Hf Hf Hf Hf Hf O O Hf Hf Hf Hf Hf Hf Hf Hf Hf Hf O O O O O Hf O O O Hf O O Hf O O O O O O O O O O O O O Hf O O Hf O O O O O Hf O O O O O O W O O O O Pr O W Pr O O O Pr O O Pr W O O O O O O W O", "tags": "00000110011001011111111110001000100000011011111001110100100101001111111022111212111212111222212111111221221221112122111222122212221122221112211211111111111111111111111111", "positions_angstrom": [[9.438, 1.567, 7.3], [3.667, 6.087, 7.459], [10.252, 8.343, 5.68], [7.912, 2.169, 7.453], [0.241, 3.894, 8.581], [9.075, 8.221, 12.232], [3.062, 0.721, 15.9], [0.986, 3.529, 7.208], [6.335, 0.138, 7.214], [6.418, 5.384, 11.339], [5.273, 8.88, 13.489], [3.45, 8.221, 8.983], [4.907, 9.695, 5.323], [9.331, 1.746, 13.302], [9.073, 8.654, 8.179], [9.54, 6.728, 12.692], [9.879, 5.143, 12.565], [8.231, 0.781, 11.052], [0.072, 4.893, 11.031], [5.248, 7.852, 11.201], [9.581, 9.643, 12.837], [6.112, 6.707, 10.477], [9.458, 0.628, 12.141], [1.552, 6.161, 12.954], [9.769, 4.768, 9.557], [6.342, 1.71, 7.57], [2.511, 9.424, 8.393], [1.383, 8.343, 5.883], [8.139, 7.387, 14.77], [2.467, 2.821, 7.33], [5.47, 8.047, 7.263], [5.261, 2.635, 6.754], [6.573, 2.725, 11.487], [9.355, 0.16, 6.519], [1.267, 4.969, 6.534], [10.402, 2.577, 6.444], [9.43, 6.233, 8.92], [3.481, 10.419, 5.734], [10.253, 1.352, 8.694], [1.804, 10.334, 9.488], [5.125, 6.164, 9.33], [2.72, 5.62, 6.213], [2.085, 2.052, 16.009], [8.332, 4.071, 9.925], [6.17, 1.626, 9.23], [5.863, 10.485, 11.354], [9.961, 2.753, 14.425], [7.583, 8.795, 5.934], [6.082, 9.27, 6.399], [6.7, 1.258, 10.737], [5.989, 9.019, 12.068], [8.874, 7.659, 9.384], [2.229, 6.995, 5.449], [0.28, 0.876, 11.284], [9.071, 9.065, 6.59], [2.196, 9.582, 5.164], [9.273, 6.762, 17.104], [1.453, 8.596, 7.489], [3.56, 4.339, 5.546], [7.319, 7.406, 9.694], [3.37, 10.364, 7.375], [9.598, 8.256, 10.68], [4.518, 7.212, 8.272], [3.714, 2.834, 6.233], [7.467, 8.379, 12.223], [8.428, 4.396, 12.5], [9.292, 7.756, 15.818], [7.417, 4.096, 11.3], [1.926, 2.439, 10.143], [0.952, 1.187, 9.849], [4.019, 8.799, 16.082], [3.457, 1.497, 5.303], [0.288, 9.94, 22.809], [3.792, 2.166, 23.017], [6.534, 8.0, 16.925], [1.502, 6.01, 16.041], [5.532, 2.44, 16.541], [7.29, 0.693, 24.398], [5.564, 3.602, 21.21], [7.286, 9.939, 22.811], [5.664, 0.57, 20.194], [0.758, 7.616, 18.459], [8.89, 5.559, 19.693], [5.538, 7.1, 24.829], [5.474, 1.852, 18.548], [3.79, 0.692, 24.397], [7.256, 9.76, 20.654], [7.657, 6.741, 18.448], [0.106, 4.443, 20.487], [2.039, 8.531, 23.294], [9.039, 3.284, 23.313], [9.037, 4.658, 24.783], [2.04, 1.843, 24.833], [4.558, 3.04, 14.437], [5.539, 8.53, 23.293], [0.412, 8.018, 20.448], [7.14, 3.61, 16.489], [3.921, 10.016, 14.402], [7.276, 4.274, 20.47], [2.292, 2.288, 19.474], [3.828, 9.955, 20.674], [7.288, 5.95, 24.408], [3.788, 5.95, 24.408], [6.276, 5.9, 19.783], [9.038, 7.099, 24.829], [5.537, 9.904, 24.76], [3.648, 8.657, 18.984], [2.037, 4.658, 24.782], [5.54, 3.282, 23.314], [2.381, 8.824, 13.799], [7.018, 3.22, 18.692], [2.26, 0.903, 20.951], [0.288, 5.949, 24.407], [6.869, 5.469, 17.017], [3.787, 4.69, 22.828], [0.29, 0.693, 24.397], [6.175, 4.232, 14.761], [1.642, 9.656, 17.288], [0.269, 9.952, 19.632], [0.288, 4.691, 22.827], [5.538, 4.658, 24.782], [7.289, 4.692, 22.827], [2.144, 8.668, 21.214], [0.289, 2.168, 23.018], [9.042, 9.903, 24.762], [2.038, 7.099, 24.827], [5.458, 8.748, 21.216], [3.789, 7.414, 23.012], [0.288, 7.413, 23.01], [9.039, 8.529, 23.294], [0.698, 4.506, 18.44], [0.219, 2.278, 19.737], [2.041, 3.282, 23.314], [9.04, 1.842, 24.835], [7.288, 7.413, 23.011], [7.291, 2.168, 23.019], [2.028, 3.659, 21.018], [3.476, 0.696, 18.778], [0.017, 0.776, 21.068], [5.542, 1.843, 24.836], [2.04, 9.905, 24.762], [9.004, 3.473, 21.267], [9.084, 8.475, 21.225], [3.784, 9.938, 22.809], [3.574, 6.549, 14.683], [7.012, 9.792, 16.838], [4.432, 1.241, 13.653], [0.714, 1.915, 15.093], [0.048, 4.141, 13.691], [8.891, 3.042, 15.603], [2.671, 4.274, 11.153], [7.627, 8.739, 18.982], [3.373, 9.695, 17.545], [3.992, 5.269, 20.478], [2.926, 3.315, 15.516], [7.745, 0.78, 17.706], [3.074, 5.981, 18.285], [6.032, 6.678, 15.041], [3.845, 3.912, 12.801], [8.606, 0.719, 20.776], [10.091, 0.537, 17.707], [1.923, 7.125, 14.379], [8.943, 9.294, 16.43], [6.594, 10.289, 15.24], [4.036, 3.206, 19.034], [0.238, 7.831, 15.041], [5.36, 10.407, 17.576], [1.53, 2.05, 17.521], [1.387, 6.052, 17.831], [1.142, 6.151, 20.524]]}, "structure_after_r2SCAN": {"cell_angstrom": [10.5, 10.5, 30.0], "elements": "Si O O O O Si O Si O O O O O O O O Si O O O O Si Si O Si Si Si Si O O O O O O O O O Si O O O Si Si O O O Si O Si Si Si Si O O Si O O O O O O O Si Si O O Si Si O Si O O O O O O O Hf O O O O O O Hf Hf Hf Hf Hf Hf Hf O O Hf Hf Hf Hf Hf Hf Hf Hf Hf Hf O O O O O Hf O O O Hf O O Hf O O O O O O O O O O O O O Hf O O Hf O O O O O Hf O O O O O O W O O O O Pr O W Pr O O O Pr O O Pr W O O O O O O W O", "tags": "00000110011001011111111110001000100000011011111001110100100101001111111022111212111212111222212111111221221221112122111222122212221122221112211211111111111111111111111111", "positions_angstrom": [[9.438, 1.567, 7.3], [3.667, 6.087, 7.459], [10.252, 8.343, 5.68], [7.912, 2.169, 7.453], [0.241, 3.894, 8.581], [8.931, 8.174, 12.522], [3.314, 1.278, 15.771], [0.986, 3.529, 7.208], [6.335, 0.138, 7.214], [6.542, 5.475, 11.304], [5.369, 9.07, 13.431], [3.45, 8.221, 8.983], [4.907, 9.695, 5.323], [9.364, 1.811, 13.245], [9.073, 8.654, 8.179], [9.576, 6.63, 12.764], [9.809, 5.104, 12.465], [8.22, 0.947, 10.971], [0.017, 4.931, 10.964], [5.157, 7.862, 11.143], [9.37, 9.742, 12.761], [6.131, 6.764, 10.44], [9.411, 0.683, 12.068], [1.838, 6.63, 12.851], [9.733, 4.767, 9.501], [6.342, 1.71, 7.57], [2.511, 9.424, 8.393], [1.383, 8.343, 5.883], [8.417, 8.07, 14.282], [2.467, 2.821, 7.33], [5.47, 8.047, 7.263], [5.261, 2.635, 6.754], [6.485, 2.783, 11.426], [9.355, 0.16, 6.519], [1.267, 4.969, 6.534], [10.402, 2.577, 6.444], [9.43, 6.233, 8.92], [3.481, 10.419, 5.734], [10.253, 1.352, 8.694], [1.835, 10.374, 9.471], [5.135, 6.166, 9.32], [2.72, 5.62, 6.213], [2.208, 2.508, 15.766], [8.314, 4.043, 9.873], [6.114, 1.668, 9.198], [5.896, 10.482, 11.243], [10.057, 2.851, 14.265], [7.583, 8.795, 5.934], [6.082, 9.27, 6.399], [6.669, 1.32, 10.687], [5.957, 9.021, 11.954], [8.868, 7.678, 9.439], [2.229, 6.995, 5.449], [0.272, 0.838, 11.258], [9.071, 9.065, 6.59], [2.196, 9.582, 5.164], [9.279, 7.439, 16.731], [1.453, 8.596, 7.489], [3.56, 4.339, 5.546], [7.266, 7.476, 9.563], [3.37, 10.364, 7.375], [9.47, 8.146, 10.839], [4.518, 7.212, 8.272], [3.714, 2.834, 6.233], [7.325, 8.166, 12.12], [8.423, 4.279, 12.458], [9.476, 8.453, 15.486], [7.392, 4.104, 11.236], [1.882, 2.486, 10.197], [0.96, 1.21, 9.851], [4.028, 9.307, 16.029], [3.457, 1.497, 5.303], [0.259, 10.629, 22.553], [3.764, 2.855, 22.761], [6.69, 8.494, 16.536], [1.602, 6.623, 15.952], [5.565, 2.992, 16.396], [7.262, 1.383, 24.142], [5.58, 4.258, 20.942], [7.258, 10.629, 22.554], [5.656, 1.26, 20.033], [0.723, 8.269, 18.179], [8.949, 6.199, 19.365], [5.51, 7.79, 24.572], [5.419, 2.531, 18.417], [3.762, 1.382, 24.14], [7.245, 10.394, 20.399], [7.713, 7.336, 18.098], [0.114, 5.096, 20.238], [2.01, 9.22, 23.037], [9.011, 3.974, 23.057], [9.009, 5.348, 24.526], [2.012, 2.533, 24.577], [4.709, 3.498, 14.263], [5.511, 9.22, 23.037], [0.39, 8.698, 20.16], [7.286, 3.995, 16.322], [4.279, 10.514, 14.307], [7.289, 4.952, 20.223], [2.256, 2.976, 19.214], [3.802, 10.658, 20.453], [7.26, 6.64, 24.152], [3.76, 6.64, 24.151], [6.314, 6.548, 19.458], [9.01, 7.789, 24.572], [5.509, 10.594, 24.504], [3.586, 9.351, 18.844], [2.008, 5.348, 24.526], [5.512, 3.972, 23.058], [2.722, 9.283, 13.649], [7.054, 3.781, 18.515], [2.2, 1.584, 20.692], [0.26, 6.639, 24.15], [7.082, 5.907, 16.752], [3.758, 5.38, 22.572], [0.261, 1.383, 24.14], [6.401, 4.62, 14.577], [1.643, 10.307, 17.031], [0.208, 10.61, 19.352], [0.259, 5.381, 22.57], [5.51, 5.348, 24.526], [7.261, 5.382, 22.571], [2.082, 9.36, 20.97], [0.261, 2.858, 22.762], [9.013, 10.592, 24.505], [2.009, 7.789, 24.57], [5.445, 9.419, 20.962], [3.761, 8.103, 22.755], [0.26, 8.103, 22.754], [9.011, 9.219, 23.037], [0.902, 5.065, 18.252], [0.183, 2.932, 19.465], [2.012, 3.972, 23.057], [9.012, 2.532, 24.579], [7.26, 8.103, 22.754], [7.262, 2.858, 22.763], [2.016, 4.324, 20.792], [3.499, 1.384, 18.564], [-0.027, 1.439, 20.792], [5.513, 2.532, 24.579], [2.012, 10.595, 24.505], [8.999, 4.152, 21.011], [9.031, 9.134, 20.935], [3.756, 10.628, 22.552], [3.789, 6.968, 14.683], [7.016, 10.358, 16.687], [4.578, 1.716, 13.433], [0.835, 2.063, 14.935], [0.228, 4.153, 13.437], [9.066, 3.306, 15.462], [2.452, 4.364, 11.342], [7.577, 9.445, 18.601], [3.364, 10.328, 17.351], [4.015, 5.896, 20.247], [2.922, 3.777, 15.121], [7.831, 1.434, 17.241], [3.208, 6.743, 18.137], [6.204, 7.023, 14.765], [4.167, 4.455, 12.658], [8.554, 1.379, 20.511], [10.17, 1.189, 17.357], [2.182, 7.642, 14.24], [8.994, 9.948, 16.068], [6.309, 10.763, 15.11], [4.015, 3.91, 18.814], [0.447, 8.435, 14.786], [5.454, 10.93, 17.522], [1.605, 2.658, 17.248], [1.51, 6.697, 17.736], [1.171, 6.817, 20.167]]}, "notes_on_the_results": {"known_limit": "Where our DFT code holds a lanthanide's 4f shell in the core, it uses pslibrary's PAW files with an added f projector. That projector was set by agreement with VASP, so a repeat in VASP isn't wholly independent. "}, "run_times": ["melt and quench of 2 cells with the learned potential PET-MAD, 64 runs (170 atoms): 2,576 to 5,684 s each on 4 vCPUs (AMD EPYC, Intel Xeon).", "r²SCAN relaxation in our DFT code, 128 runs (170 atoms): 158 to 1,750 s each on 16 vCPUs (AMD EPYC, Intel Xeon).", "HSE06 single point in our DFT code, 4 runs (170 atoms): 580 to 999 s each on 16 vCPUs (AMD EPYC, Intel Xeon)."]}